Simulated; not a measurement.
{"formula": "Mg2IrGa6", "space_group": "P-3m1", "property": "plasma frequency and Fermi velocity", "method": {"name": "r²SCAN", "program": "The DFT code and BoltzTraP2 26.3.1", "known_error": "In our tests on 28 metals, its plasma frequencies missed the measured ones by 13% in the median and were mostly too high, most of all in the magnets Fe and FeSn, at 1.7 and 2.6 times the measured."}, "notes": ["BoltzTraP2 interpolated the bands from 394 irreducible k-points. The sums over the Fermi surface are at 300 K, without spin–orbit coupling. The plasma frequency is Drude's, unscreened. All electrons are taken to have one mean free path λ, which isn't calculated. Correlations that make electrons heavier are left out."], "values": {"plasma_frequency_eV": 4.84, "rms_fermi_velocity_1e5_m_per_s": 7.37, "resistivity_times_mean_free_path_1e-16_ohm_m2": 16.5, "lowest_plasma_frequency_eV": 4.15, "highest_plasma_frequency_eV": 5.15, "resistivity_times_mean_free_path_along_best_axis_1e-16_ohm_m2": 15.4, "resistivity_times_mean_free_path_along_worst_axis_1e-16_ohm_m2": 19.2}, "structure": {"cell": {"a": 5.323, "c": 6.266}, "sites": [["Mg", "2d", "1/3", "2/3", 0.0732], ["Ir", "1a", 0, 0, 0], ["Ga", "6i", 0.1694, 0.8306, 0.6707]], "relaxed_in": "r²SCAN", "starting_structure": "a calculated one from the Alexandria database"}, "ground_state": {"method": "r²SCAN", "program": "dft", "energy_above_hull_meV_per_atom": 68, "magnetic_order": "none"}, "notes_on_the_results": {"notes": ["The plasma frequency is 5.15 eV in the ab plane and 4.15 along c, with a root mean square of 4.84. On their own k-mesh, these sums have 0.28 states per eV and atom at the Fermi level.", "The resistivity times λ is 15.4 × 10⁻¹⁶ Ω m² in the ab plane and 19.2 along c, with a harmonic mean of 16.5."]}, "run_times": {"this_property": ["r²SCAN single point with band energies (9 atoms, 448 k-points, bands at 62 k-points): 15 s on 4 vCPUs (AMD EPYC).", "r²SCAN single point with band energies, 4 runs (9 atoms, 448 k-points): from 7 s (bands at 165 k-points) to 13 s (bands at 320 k-points) on 16 vCPUs (AMD EPYC), summing to 43 s.", "BoltzTraP2, band interpolation and Boltzmann transport, 3 runs (9 atoms, 4 bands): from 12 s (62 irreducible k-points) to 14 s (165 irreducible k-points) on 4 vCPUs (AMD EPYC), summing to 39 s.", "Together these used 15 vCPU-minutes."]}}